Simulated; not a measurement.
{"formula": "Ta2NbMo", "space_group": "P4/mmm", "property": "orbital make-up of the electronic states", "method": {"name": "r²SCAN, with Löwdin's projections of the states", "program": "our DFT code", "known_error": "In our tests on 61 crystals, our DFT code and VASP agreed within 0.05 eV on a centre and 1 point on a share nine times in ten, but another choice of orbitals often changes a share by 10 to 60% of itself, and typically moves a centre by 0.1 eV, or by 0.3 for an early metal's d and 0.7 for a metal's p."}, "notes": ["Our DFT code projects the states on free atoms' orbitals, made orthogonal by Löwdin's method, and our own script averages over energy, so counts and shares are approximate.", "A shell's centre is the mean energy of the middle 80% of its filled states, over all its element's atoms, and its marks are the means around their 10% and 90% points. Its count includes its share of the bonds, so a formally empty shell has one too.", "Energies are from the Fermi level, and states are counted down to −17 eV. A shell may have gaps between its marks, so its centre is a mean and needn't be a level. Weight in a distant band can pull a mark far out, and the centre too.", "Densities of states are of both spins, and are converged to about 5%, except beside narrow peaks and in dips. Those at the Fermi level are averaged over about 0.1 eV, so beside a steep edge they take in its tail.", "The rest of the states lies in shells that aren't named, such as most elements' outer s, or in no orbital, as between the atoms. Most metals' empty p shells aren't projected on, so their neighbours' counts and shares take in part of that weight.", "These states are calculated without spin–orbit coupling, which would split Ta 5d."], "structure": {"cell": {"a": 3.244, "c": 6.584}, "sites": [["Ta", "2g", 0, 0, 0.2602], ["Nb", "1c", 0.5, 0.5, 0], ["Mo", "1d", 0.5, 0.5, 0.5]], "relaxed_in": "r²SCAN", "starting_structure": "a calculated one from the Alexandria database"}, "values": {"filled_shells": {"Ta 5d": {"electrons_per_atom": 3.9, "centre_eV": -1.84, "lower_mark_eV": -3.7, "upper_mark_eV": -0.4}, "Nb 4d": {"electrons_per_atom": 4.3, "centre_eV": -1.7, "lower_mark_eV": -3.7, "upper_mark_eV": -0.3}, "Mo 4d": {"electrons_per_atom": 5.3, "centre_eV": -1.95, "lower_mark_eV": -3.8, "upper_mark_eV": -0.4}}, "states_at_the_fermi_level_per_eV_per_atom": 1.09, "mean_states_per_eV_per_atom_in_ranges_from_the_fermi_level": {"−1.5 to 0 eV": 1.36, "−0.3 to 0 eV": 1.34, "0 to 0.3 eV": 0.85, "0 to 1.5 eV": 0.52}, "shares_at_the_fermi_level_percent": {"Ta 5d": 38, "Nb 4d": 26, "Mo 4d": 22, "the rest": 15}, "states_at_the_fermi_level_per_eV_per_atom_of_its_element": {"Ta 5d": 0.82, "Nb 4d": 1.13, "Mo 4d": 0.96}}, "ground_state": {"method": "r²SCAN", "program": "our DFT code", "energy_above_hull_meV_per_atom": 25, "magnetic_order": "none"}, "notes_on_the_results": {"notes": ["Within 1.5 eV of the Fermi level the density of states, per eV and atom and averaged over about 0.1 eV, is highest (1.74) at −0.45 eV. It stays above half of that from −2.08 to +0.13 eV, which reaches beyond those 1.5 eV. Within 1.5 eV of the Fermi level it is lowest (0.35) at the upper end of that range."]}, "run_times": {"this_property": ["Our DFT code, r²SCAN single point with density of states (4 atoms, 726 k-points, 4,000-point k-mesh for the density of states): 23 s on 4 vCPUs (AMD EPYC)."]}}